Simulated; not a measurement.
{"formula": "NaF", "space_group": "Fm-3m", "property": "sound speeds, the Debye temperature, and rough estimates of the thermal conductivity", "method": {"name": "Christoffel's equation for sound, starting from the crystal as relaxed in optB88-vdW", "program": "VASP 6.6.1", "run_in": "optB88-vdW", "by_quantity": ["Debye temperature, longitudinal speed of sound, transverse speed of sound: optB88-vdW, from the elastic constants"], "in_general": "The elastic constants, from strained cells in the ground state's own method, give the speeds and the Debye temperature. Cahill's model gives the conductivity of a glass, and Slack's formula a rough one for the crystal, with no scattering calculated and the anharmonicity guessed from Poisson's ratio. In our test on 51 measured crystals, with r²SCAN's elastic constants, Slack's was typically off by a factor of 2.6, either way. The ground state's own program gives the stresses. Our own scripts fit the elastic constants to them, and apply the published formulas."}, "structure": {"cell": {"a": 4.633}, "sites": [["Na", "4a", 0, 0, 0], ["F", "4b", 0.5, 0.5, 0.5]], "relaxed_in": "optB88-vdW", "starting_structure": "a measured one from the Crystallography Open Database"}, "values": {"longitudinal_sound_speed_of_a_polycrystal_in_km/s": 5.84, "shear_sound_speed_of_a_polycrystal_in_km/s": 3.47, "Debye_mean_of_the_sound_speeds_in_km/s": 3.82, "highest_sound_speed_in_any_direction_in_km/s": 6.3, "lowest_sound_speed_in_any_direction_in_km/s": 3.14, "acoustic_impedance_of_a_polycrystal_in_MRayl": 16.4, "Debye_temperature_from_the_elastic_constants_in_K": 491, "least_lattice_thermal_conductivity_at_300_K_by_Cahill's_model_in_W/(m_K)": 1.13, "lattice_thermal_conductivity_at_300_K_by_Slack's_formula_in_W/(m_K)": 20.1}, "notes_on_the_results": {"notes": ["Sound, from the elastic constants by VASP's optB88-vdW: in a polycrystal 5.84 km/s lengthwise and 3.47 in shear, from a bulk modulus of 50.6 GPa, a shear modulus of 33.8 GPa and a density of 2.80 g/cm³. Its acoustic impedance is 16.4 MRayl.", "The three waves' speeds in km/s are 6.30, 3.14 and 3.14 along a. Over all directions they range from 3.14 to 6.30.", "Debye temperature: 491 K, from a mean speed of 3.82 km/s, which is over the single crystal's directions and weights the slowest waves most.", "Cahill's model gives 1.13 W/(m K) at 300 K for the conductivity that its lattice would have as a glass, which is roughly the least that it could have.", "Slack's formula gives 20 W/(m K) at 300 K, for 2 atoms in the primitive cell and a Grüneisen parameter of 1.40, which is only guessed from Poisson's ratio, 0.23. No scattering of phonons was calculated."]}, "run_times": {"this_calculation": ["The learned potential PET-OMat, finite-difference Hessian to precondition DFT's relaxation, 2 runs (2 atoms): 1 s each on 4 vCPUs (AMD EPYC).", "VASP, optB88-vdW relaxation in a fixed cell for the elastic constants, 2 runs (2 atoms, 9×9×9 k-mesh, 1 step): 13 to 16 s each on 16 vCPUs (AMD EPYC).", "Together these used 7.9 vCPU-minutes."]}}